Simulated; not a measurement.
{"formula": "SrCu2", "space_group": "P6/mmm", "property": "optical response and colour of a metal", "method": {"name": "r²SCAN", "program": "our DFT code", "known_error": "In our tests on 21 metals, its reflectance near 633 nm missed the measured one by 4 percentage points in the median, but by 19 to 28 in copper, TiN and AuAl₂, and in an earlier test by 38 in VN."}, "notes": ["The spectrum is that of independent particles, without local fields or spin–orbit coupling. The free electrons' damping isn't calculated, but taken as 0.1 eV. The transitions between bands are smeared by 0.1 eV, and their lifetimes, which would smooth peaks and dips, are left out.", "A reflectance is a flat surface's at normal incidence, and the colour is that of its mirror reflection in daylight. They and ε are means over polarisations. The film is free-standing and has that mean ε, and the sunlight is AM1.5G. The sphere is far smaller than the wavelength, and a value for a range is a mean over photon energy.", "r²SCAN puts the filled d bands of Cu too high, so any transitions from them begin too low, in a true metal by some tenths of an eV.", "The lowest plasmon is taken as the first energy at which ε₁ rises through zero with an ε₂ under 2, or under 5 if that zero is sharp. The strongest peak of energy loss can lie far higher."], "caution": "The crystal's structure or ground state is in some doubt; see the notes after the results.", "structure": {"cell": {"a": 4.233, "c": 4.256}, "sites": [["Sr", "1a", 0, 0, 0], ["Cu", "2d", "1/3", "2/3", 0.5]], "relaxed_in": "r²SCAN", "starting_structure": "a calculated one, made by putting other elements into a structure from the Materials Project or the Crystallography Open Database and relaxing it with the learned potential PET-OMat"}, "values": {"unscreened_plasma_energy_of_free_electrons_eV": 5.25, "least_unscreened_plasma_energy_over_polarisations_eV": 4.33, "polarisation_of_plasmon_and_onset": "across c", "lowest_plasmon_eV": 6.97, "interband_onset_eV": null, "reflectance_percent": {"450 nm": 49, "550 nm": 51, "633 nm": 53, "650 nm": 54}, "permittivity_at_633_nm": {"ε1": -5.0, "ε2": 10}, "interband_ε2": {"0.5 eV": 34, "0.75 eV": 28, "1 eV": 10, "1.25 eV": 15, "1.5 eV": 15, "2 eV": 9.9, "3 eV": 7.7, "5 eV": 2.9}, "plasmonic_quality_−ε1/ε2_at_633_nm": 0.48, "colour_CIELAB": {"L*": 77, "a*": -1, "b*": 2, "C*": 2}, "sunlight_absorbed_by_an_opaque_piece_percent": 39, "daylight_through_a_10_nm_film_percent": 37, "width_of_hyperbolic_range_eV": 0.0, "absorption_of_a_small_sphere_in_water_um2_per_um3": {"400 to 700 nm": 25, "700 to 1350 nm": 9.3}, "mean_interband_ε2_from_800_to_2500_nm": 20}, "ground_state": {"method": "r²SCAN", "program": "our DFT code", "energy_above_hull_meV_per_atom": 35, "magnetic_order": "none"}, "notes_on_the_results": {"notes": ["The free electrons' plasma energy is 5.25 eV (5.7 across c and 4.3 along c). The plasmon is given for light polarised across c, where the crystal conducts best. With the transitions between bands, the lowest plasmon lies at 6.97 eV, where that polarisation's ε₁ rises through zero and ε₂, with the free electrons' part, is 0.78. By axis, the lowest plasmons are: 6.97 eV across c and 7.29 eV (a zero at 1.55 eV is too damped) along c.", "Up to 8 eV, the mean ε₂ of the transitions between bands has local peaks of 42 at 0.6 eV and 18 at 1.4 eV. For light polarised across c, the ε₂ of the transitions between bands is already over 1 at 0.3 eV, the lowest energy that is looked at, so no onset is given. A clear window, in which it stays under 1 just above the plasmon, is looked for only where the plasmon lies under 5 eV.", "At 633 nm, by axis, ε is −8.8 + 12i across c and 2.7 + 7.2i along c. Depending on the polarisation, it reflects 64% across c and 31% along c, a contrast of 33 points.", "Between 0.5 and 5 eV, a small sphere of it in water absorbs with its most prominent peak at 1.45 eV, where its cross-section for each volume is 15 μm² per μm³ and ε is −2.7 + 4.5i for the polarisation that absorbs most. By 5 eV that cross-section has risen further, to 203. The sphere's plasmon needs ε₁ near −3.5 and a small ε₂.", "From 2.67 eV to 3.71 eV, ε₁ is negative for one polarisation and positive for another, and that is the widest of several such stretches. But to count as hyperbolic it has to be larger in size than ε₂ in both, and no such range is 0.05 eV wide. Within that stretch it comes nearest at 3.40 eV, where ε is −4.6 + 6.0i across c and 1.9 + 6.6i along c.", "The remaining notes are on the crystal's structure and ground state.", "Only estimates put some other structures of this formula higher, so one may still be lower. They rest partly on a stored DFT result in VASP's r²SCAN, shifted by a fit to the scale of our DFT code's r²SCAN, and partly on structures that a learned potential relaxed, and DFT didn't."]}, "run_times": {"this_property": ["Our DFT code, r²SCAN single point with independent-particle optics (3 atoms, 10×10×10 k-mesh, 50 bands, k·p interpolation between the k-points): 24 s on 4 vCPUs (Intel Xeon)."]}}